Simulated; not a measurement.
{"formula": "NiCo2F6", "space_group": "P4_2/mnm", "property": "band gap", "method": {"name": "HSE06, without phonons or spin–orbit coupling", "program": "dft", "known_error": "In our tests on 44 magnetic insulators of 3d metals, HSE06 missed the measured gap, mostly an edge of absorption, by 0.7 eV on average, and was usually too wide."}, "notes": ["HSE06's band edges were sought on its k-mesh, at points where the ground state's bands lie at or near their edges, and where its own levels pointed to a narrower gap. So a place that symmetry doesn't fix is usually taken from those bands, and is only rough.", "Excitations within a partly filled d shell can absorb light far below this gap.", "Coordinates of k are in the reciprocal axes of the conventional cell.", "The remaining notes are on the crystal's structure and ground state.", "r²SCAN+U can choose the wrong magnetic order, or give one to a crystal that really has none."], "structure": {"cell": {"a": 4.683, "c": 9.443}, "sites": [["Ni", "2a", 0, 0, 0], ["Co", "4e", 0, 0, 0.3336], ["F", "4f", 0.3018, 0.3018, 0], ["F", "8j", 0.3048, 0.3048, 0.3359]], "relaxed_in": "r²SCAN+U (U = 2.4 eV on Ni and 2.3 eV on Co)", "starting_structure": "a calculated one from the Alexandria database"}, "values": {"band_gap_eV": 5.11, "gap_type": "indirect, but nearly direct", "valence_top_at": "Z", "conduction_bottom_at": "M", "least_direct_gap_eV": 5.13, "least_direct_gap_at": "near k = (0.27, 0.27, 0)", "sizes_of_the_largest_moments_within_atomic_spheres_μB": {"Co": 2.65, "Ni": 1.76}}, "ground_state": {"method": "r²SCAN+U", "program": "dft", "energy_above_hull_meV_per_atom": 0, "band_gap_eV": 3.92, "magnetic_order": "antiferromagnetic"}, "run_times": {"this_property": ["HSE06 single point with band energies (18 atoms, 32 k-points, bands at 3 k-points, spin-polarised): 44 s on 16 vCPUs (AMD EPYC)."]}}